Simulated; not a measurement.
{"formula": "NaFe(SO4)F·2H2O", "space_group": "P2_1/m", "property": "dielectric response", "method": {"name": "r²SCAN+U (U = 2.5 eV on Fe) finite displacements for the vibrations and the Born charges, by forces and Berry phases, and HSE06 perturbation theory for the electronic permittivity, at 0 K, in its magnetic order", "program": "dft", "known_error": "In our tests of this method on magnetic insulators in which HSE06 gave a value, most of them with a U, the electronic permittivity was typically 5% from the measured one (12 crystals, whose mean errors reached 10%), and the static one typically 7% (15, many measured at room temperature, whose mean errors reached 21%), but no tested crystal was molecular or hydrogen-bonded."}, "notes": ["Perturbation theory here doesn't take r²SCAN with spin, so the electronic permittivity is HSE06's, on the same structure.", "Harmonic stretches of bonds to H lie several per cent above the real ones.", "Any group that turns in the real crystal, and would add to the static permittivity, is held here in one orientation.", "The indices and the reflectance, at normal incidence, hold well below the gap and above the vibrations, and the polarisability is by Clausius and Mossotti's relation. A single permittivity is a mean over directions, and the single index and the reflectance follow from the mean electronic permittivity. The principal indices are listed lowest first, and the birefringence is their spread.", "Tensors have x along a and y in the plane of a and b, and a Born tensor is that of the atom at its site's listed position, with a row for each direction of the field. An element's sites are numbered in the structure's order.", "The listed frequencies are harmonic, at Γ and transverse, with each degenerate set given once. Stability away from Γ wasn't calculated.", "The remaining notes are on the crystal's structure and ground state.", "In our tests on oxides, the gap in r²SCAN with a U missed measured ones by 0.5 eV on average, and was about as often too wide as too narrow.", "r²SCAN+U can choose the wrong magnetic order, or give one to a crystal that really has none."], "values": {"static_permittivity": 7.56, "electronic_permittivity": 2.32, "ionic_permittivity": 5.23, "refractive_index": 1.52, "principal_refractive_indices": [1.503, 1.528, 1.542], "birefringence": 0.039, "reflectance_below_the_gap": 0.043, "electronic_polarisability_Å3_per_formula_unit": 10.2, "static_permittivity_tensor": [[5.84, 0, 0.5], [0, 11.0, 0], [0.5, 0, 5.88]], "electronic_permittivity_tensor": [[2.31, 0, -0.06], [0, 2.33, 0], [-0.06, 0, 2.32]], "born_charges_e": [{"site": "Na", "mean": 1.16, "tensor": [[1.14, 0, 0.06], [0, 1.17, 0], [0.04, 0, 1.16]]}, {"site": "Fe", "mean": 2.22, "tensor": [[2.0, -0.05, -0.05], [-0.07, 2.46, 0.21], [-0.17, 0.06, 2.19]]}, {"site": "H1", "mean": 0.58, "tensor": [[0.45, -0.13, -0.21], [-0.11, 0.57, 0.3], [-0.19, 0.35, 0.71]]}, {"site": "H2", "mean": 0.61, "tensor": [[0.75, 0.43, 0.17], [0.3, 0.74, 0.11], [0.12, 0.07, 0.32]]}, {"site": "S", "mean": 3.43, "tensor": [[3.56, 0, -0.51], [0, 3.35, 0], [-0.19, 0, 3.39]]}, {"site": "O1", "mean": -1.29, "tensor": [[-1.49, 0, -0.48], [0, -0.92, 0], [-0.52, 0, -1.46]]}, {"site": "O2", "mean": -1.73, "tensor": [[-2.32, 0, 0.68], [0, -1.35, 0], [0.65, 0, -1.51]]}, {"site": "O3", "mean": -1.45, "tensor": [[-1.14, -0.24, 0.33], [-0.19, -1.77, 0.7], [0.26, 0.61, -1.43]]}, {"site": "O4", "mean": -1.06, "tensor": [[-1.06, 0.25, -0.16], [0.19, -1.04, -0.13], [-0.13, -0.19, -1.09]]}, {"site": "F", "mean": -1.14, "tensor": [[-0.89, 0, 0.05], [0, -1.73, 0], [0.06, 0, -0.8]]}], "infrared_active_frequencies_cm-1": [52, 80, 115, 127, 130, 137, 148, 150, 168, 183, 185, 217, 234, 244, 259, 271, 287, 356, 364, 374, 453, 456, 461, 493, 590, 601, 611, 663, 707, 773, 833, 881, 961, 1029, 1072, 1204, 1600, 1640, 3416, 3448, 3531, 3600], "permittivity_that_each_adds": [1.39, 0.48, 0.22, 0.25, 0.02, 0.3, 0.1, 0.0, 0.61, 0.0, 0.02, 0.03, 0.12, 0.19, 0.1, 0.3, 0.02, 0.07, 0.0, 0.04, 0.02, 0.01, 0.11, 0.18, 0.11, 0.04, 0.0, 0.02, 0.03, 0.14, 0.0, 0.01, 0.02, 0.1, 0.08, 0.04, 0.0, 0.01, 0.01, 0.01, 0.01, 0.02], "other_optical_frequencies_cm-1": [47, 88, 93, 101, 106, 125, 136, 175, 188, 202, 205, 217, 235, 248, 280, 314, 352, 417, 444, 465, 503, 592, 602, 636, 655, 689, 737, 745, 790, 963, 1048, 1105, 1199, 1681, 1712, 3422, 3454, 3529, 3552], "highest_polar_longitudinal_frequency_cm-1": 3636}, "structure": {"cell": {"a": 5.739, "b": 7.355, "c": 7.246, "beta": 113.65}, "sites": [["Na", "2e", 0.3718, 0.25, 0.7986], ["Fe", "2a", 0, 0, 0], ["H", "4f", 0.3037, 0.5913, 0.3807], ["H", "4f", 0.4311, 0.0685, 0.3113], ["S", "2e", 0.8442, 0.25, 0.3039], ["O", "2e", 0.1061, 0.25, 0.4527], ["O", "2e", 0.6621, 0.25, 0.4071], ["O", "4f", 0.2143, 0.5859, 0.8274], ["O", "4f", 0.3399, 0.5469, 0.2681], ["F", "2e", 0.1197, 0.25, 0.9704]], "relaxed_in": "r²SCAN+U (U = 2.5 eV on Fe)", "starting_structure": "a calculated one from the Materials Project"}, "ground_state": {"method": "r²SCAN+U", "program": "dft", "energy_above_hull_meV_per_atom": 0, "magnetic_order": "antiferromagnetic"}, "notes_on_the_results": {"notes": ["Of the 5.23 that the ions add to the mean permittivity, 1.39 comes from the vibration at 52 cm⁻¹ (kinetic energy 53% O and 39% Na), 0.61 from that at 168 cm⁻¹ (49% F, 17% Na, 17% O and 15% Fe) and 0.48 from that at 80 cm⁻¹ (45% O and 39% Fe). The polar vibrations' mean frequency, weighted by what each adds and taken over inverse squares, is 87 cm⁻¹.", "The lowest optical vibration's kinetic energy is 73% O and 23% Na, and the highest one's 93% H.", "The structure's symmetry forbids piezoelectricity.", "For comparison, the crystal was relaxed again and calculated wholly in PBEsol, with a U of 3.5 eV on Fe. Its volume there is 0.3% smaller. Its gap on the k-mesh is then 3.38 eV. That gives a mean electronic permittivity of 2.53 and a static one of 7.74, with the lowest vibration at 44 cm⁻¹. That relaxation, and any run in PBEsol with phonons or Berry phases, count in this record's times, but not in its values."]}, "run_times": {"this_property": ["r²SCAN+U finite-difference Γ-point phonons with their ground state (28 atoms, 40 k-points, spin-polarised): 24 min on 16 vCPUs (AMD EPYC).", "r²SCAN+U single point with Berry-phase polarisation, 48 runs (28 atoms, 48 k-points, spin-polarised): 14 to 42 s each on 16 vCPUs, summing to 20 min.", "HSE06 single point (28 atoms, 12 k-points, spin-polarised): 3.9 min on 16 vCPUs (AMD EPYC).", "HSE06 DFPT permittivity and Born charges with their ground state (28 atoms, 12 k-points, further k-points of its own for the field's response, spin-polarised): 5.5 min on 16 vCPUs (AMD EPYC).", "PBEsol+U single point, 3 runs (28 atoms, spin-polarised): from 9 s (40 k-points) to 23 s (144 k-points) on 16 vCPUs (AMD EPYC), summing to 45 s.", "PBEsol+U search for the lowest filling of the orbitals (28 atoms, 12 k-points, spin-polarised, light settings): 19 s on 4 vCPUs (AMD EPYC).", "PBEsol+U relaxation (28 atoms, 40 k-points, spin-polarised, 8 steps): 27 s on 16 vCPUs (AMD EPYC).", "PBEsol+U single point with band energies, 2 runs (28 atoms, 144 k-points, spin-polarised): 31 s (bands at 60 k-points) and 39 s (bands at 140 k-points) on 16 vCPUs (AMD EPYC).", "PBEsol+U DFPT Γ-point phonons, permittivity and Born charges with their ground state (28 atoms, 40 k-points, spin-polarised): 71 min on 16 vCPUs (Intel Xeon).", "Together these used 34 vCPU-hours."]}}